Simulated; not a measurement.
{"formula": "ScRhTe", "space_group": "F-43m", "property": "lattice thermal conductivity", "of": {"temperature_K": 600}, "method": {"name": "the phonons' Boltzmann equation with three-phonon, four-phonon and isotope scattering, and wave-like tunnelling between branches, on forces from r²SCAN", "program": "The DFT code, phono3py 4.13 and FourPhonon 1.3, with our own scripts for the force constants", "known_error": "In our test of r²SCAN near 300 K on 44 crystals that are bonded in three dimensions, it lay typically 13% above single crystals' measured values and 50% above polycrystals', and one in ten was off by a factor of 2."}, "notes": ["The crystal is taken as perfectly ordered, and any mixing of its elements on one kind of site, as in a solid solution, would usually lower the conductivity, and greatly if their masses differ widely.", "The conductivity is a mean over directions, for the perfect lattice as it is at 0 K, whether or not that survives to this temperature.", "The force constants were fitted to the forces in 78 randomly displaced supercells, with Born charges found by perturbation theory with r²SCAN.", "The strongest bonds set the cubic forces' share, which says little of a loosely held atom.", "The carriers' medians are weighted by the heat that each mode carries, and that of the free path needn't be the product of the other two. These medians follow whichever modes still carry the heat, so more scattering can raise them.", "Branches are counted from the lowest at each wavevector.", "The phonons' mesh has 4,913 wavevectors, and a listed mode's share of the heat is that of all its equivalent wavevectors together. The modes nearest Γ also stand for the longer waves that the mesh misses, so their shares, and those of the lowest frequencies, depend on the mesh.", "Tunnelling between branches is in the conductivity, and is left out of the shares of the heat and of the medians.", "The grains' walls are taken to scatter every phonon.", "Wavevectors q are in the reciprocal axes of the conventional cell.", "The values leave out spin–orbit coupling."], "caution": "The crystal's structure or ground state is in some doubt; see the notes after the results.", "values": {"conductivity_W_per_m_K": 6.2, "isotopically_pure_conductivity_W_per_m_K": 6.3, "conductivity_in_100_nm_grains_W_per_m_K": 4.3, "frequency_below_which_heat_is_carried_in_100_nm_grains_cm-1": {"50%": 82, "90%": 131}, "percent_of_heat_by_the_lowest_three_branches_in_100_nm_grains": 92, "lattice_thermal_diffusivity_mm2_per_s": 3.1, "isochoric_heat_capacity_MJ_per_m3_K": 1.98, "heat_carriers": {"median_free_path_nm": 23, "median_speed_km_per_s": 2.5, "median_lifetime_ps": 7.8, "percent_of_heat_capacity_that_carries_half_the_heat": 2.5}, "frequency_below_which_heat_is_carried_cm-1": {"50%": 68, "90%": 117}, "percent_of_heat_by_frequency_cm-1": {"0 to 20": 11, "20 to 40": 14, "40 to 60": 16, "60 to 80": 18, "80 to 100": 17, "100 to 120": 13, "120 to 140": 4, "140 to 160": 2, "over 160": 3}, "percent_of_heat_by_branch": {"1": 29, "2": 34, "3": 31, "4": 2, "5": 1, "6": 1, "7 to 9": 2}, "modes_that_carry_the_most_heat": [{"branch": 3, "at": "q = (1/17, 1/17, 1/17)", "equivalent_wavevectors": 8, "frequency_cm-1": 28, "speed_km_per_s": 5.0, "lifetime_ps": 51, "percent_of_heat": 4.2}, {"branch": 2, "at": "q = (1/17, 1/17, 1/17)", "equivalent_wavevectors": 8, "frequency_cm-1": 14, "speed_km_per_s": 2.6, "lifetime_ps": 190, "percent_of_heat": 4.0}, {"branch": 1, "at": "q = (1/17, 1/17, 1/17)", "equivalent_wavevectors": 8, "frequency_cm-1": 14, "speed_km_per_s": 2.6, "lifetime_ps": 190, "percent_of_heat": 4.0}, {"branch": 3, "at": "q = (2/17, 2/17, 0)", "equivalent_wavevectors": 12, "frequency_cm-1": 44, "speed_km_per_s": 4.8, "lifetime_ps": 31, "percent_of_heat": 2.7}, {"branch": 3, "at": "q = (3/17, 1/17, 1/17)", "equivalent_wavevectors": 24, "frequency_cm-1": 51, "speed_km_per_s": 4.7, "lifetime_ps": 16, "percent_of_heat": 2.5}, {"branch": 3, "at": "q = (2/17, 0, 0)", "equivalent_wavevectors": 6, "frequency_cm-1": 31, "speed_km_per_s": 4.9, "lifetime_ps": 40, "percent_of_heat": 2.2}, {"branch": 1, "at": "q = (2/17, 0, 0)", "equivalent_wavevectors": 6, "frequency_cm-1": 17, "speed_km_per_s": 2.6, "lifetime_ps": 100, "percent_of_heat": 1.6}, {"branch": 2, "at": "q = (2/17, 0, 0)", "equivalent_wavevectors": 6, "frequency_cm-1": 17, "speed_km_per_s": 2.6, "lifetime_ps": 100, "percent_of_heat": 1.6}], "heat_capacity_weighted_anharmonic_linewidth_percent_of_frequency": 1.2, "cubic_forces_at_classical_thermal_displacements_percent_of_harmonic": 23, "four_phonon_percent_of_heat_carrying_phonons_scattering": 9, "tunnelling_percent_of_conductivity": 1}, "structure": {"cell": {"a": 6.276}, "sites": [["Sc", "4a", 0, 0, 0], ["Rh", "4c", 0.25, 0.25, 0.25], ["Te", "4b", 0.5, 0.5, 0.5]], "relaxed_in": "r²SCAN", "starting_structure": "a calculated one from the Materials Project"}, "ground_state": {"method": "r²SCAN", "program": "dft", "energy_above_hull_meV_per_atom": 0, "magnetic_order": "none"}, "notes_on_the_results": {"notes": ["The conductivity would be 12% higher without four-phonon scattering, and 1% lower in the relaxation-time approximation.", "Our own correction for the longest sound waves, which phono3py's mesh samples poorly, gives 8% of the conductivity.", "By the fitted force constants, the lowest optical mode at Γ is 169 cm⁻¹, with 52% of its kinetic energy on Rh and 47% on Te; and the lowest mode of the waves that double the cell, at L, is 89 cm⁻¹, moving the atoms mostly across the wavevector, with 55% of its kinetic energy on Rh and 40% on Te. A mode can be low because its atoms are heavy, so these shares needn't show which atom is held most loosely.", "A separate calculation of its harmonic spectrum, by frozen waves, found no imaginary mode at its own wavevectors.", "The remaining notes are on the crystal's structure and ground state.", "Without spin–orbit coupling, a narrow gap in r²SCAN of a compound of Sb, Te, Hg or Tl can be too wide as well as too narrow."]}, "run_times": {"this_property": ["Drawing of randomly displaced supercells: 1 s on 4 vCPUs (Intel Xeon).", "r²SCAN single point, 75 runs: from 10 s (21 atoms, 16 k-points) to 58 s (18 atoms, 24 k-points) on 4 vCPUs, summing to 29 min.", "r²SCAN single point, 7 runs (30 atoms): from 9 s (16 k-points) to 23 s (36 k-points) on 16 vCPUs (AMD EPYC), summing to 1.7 min.", "r²SCAN DFPT permittivity and Born charges with their ground state (3 atoms, 7×7×7 k-mesh, further k-points of its own for the field's response): 11 s on 4 vCPUs (Intel Xeon 6975P-C).", "phono3py and FourPhonon, phonon Boltzmann transport with three-phonon scattering and randomly sampled four-phonon processes, after a fit of force constants to given forces (3 atoms, 4,913 three-phonon q-points): 3.2 min on 16 vCPUs (AMD EPYC).", "Together these used 3.3 vCPU-hours."]}}